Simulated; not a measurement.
{"formula": "Ba3N2", "space_group": "P-3m1", "property": "plasma frequency and Fermi velocity", "method": {"name": "r²SCAN+rVV10", "program": "The DFT code and BoltzTraP2 26.3.1", "known_error": "In our tests on 28 metals, its plasma frequencies missed the measured ones by 13% in the median and were mostly too high, most of all in the magnets Fe and FeSn, at 1.7 and 2.6 times the measured."}, "notes": ["BoltzTraP2 interpolated the bands from 449 irreducible k-points. The sums over the Fermi surface are at 300 K, without spin–orbit coupling. The plasma frequency is Drude's, unscreened. All electrons are taken to have one mean free path λ, which isn't calculated. Correlations that make electrons heavier are left out.", "These are the figures of the magnetic order that is given, and can change much with that order."], "caution": "The crystal's structure or ground state is in some doubt; see the notes after the results.", "structure": {"cell": {"a": 3.957, "c": 10.665}, "sites": [["Ba", "1a", 0, 0, 0], ["Ba", "2d", "1/3", "2/3", 0.2902], ["N", "2d", "1/3", "2/3", 0.8264]], "relaxed_in": "r²SCAN+rVV10", "starting_structure": "a calculated one from the Alexandria database"}, "values": {"plasma_frequency_eV": 1.38, "rms_fermi_velocity_1e5_m_per_s": 1.98, "resistivity_times_mean_free_path_1e-16_ohm_m2": 59.9, "lowest_plasma_frequency_eV": 0.48, "highest_plasma_frequency_eV": 1.65, "resistivity_times_mean_free_path_along_best_axis_1e-16_ohm_m2": 42.5, "resistivity_times_mean_free_path_along_worst_axis_1e-16_ohm_m2": 337, "spin_polarisation_of_current_percent": -52}, "ground_state": {"method": "r²SCAN+rVV10", "program": "dft", "energy_above_hull_meV_per_atom": 84, "magnetic_order": "ferromagnetic", "kind_of_order_is_decided_in_this_method": false}, "notes_on_the_results": {"notes": ["The plasma frequency is 1.65 eV in the ab plane and 0.48 along c, with a root mean square of 1.38.", "The resistivity times λ is 42.5 × 10⁻¹⁶ Ω m² in the ab plane and 337 along c, with a harmonic mean of 59.9.", "The mean plasma frequency is 0.67 eV for the majority spin and 1.20 eV for the minority spin, which add in squares. In these sums the two spins have 0.09 and 0.45 states per eV and atom, with root-mean-square velocities of 2.41 and 1.89 × 10⁵ m/s. With one relaxation time, the current's spin polarisation is 52%, in favour of the minority spin.", "The remaining notes are on the crystal's structure and ground state.", "The magnetic order is undecided, since the lowest states are too close to rank with confidence. DFT often gives a metal weak moments that the real one lacks, so this one's may not be real."]}, "run_times": {"this_property": ["r²SCAN+rVV10 single point with band energies, 5 runs (5 atoms, 845 k-points, spin-polarised): from 9 s (bands at 320 k-points) to 22 s (bands at 69 k-points) on 16 vCPUs, summing to 65 s.", "BoltzTraP2, band interpolation and Boltzmann transport, 3 runs (5 atoms, 8 bands): from 4 s (69 irreducible k-points) to 5 s (449 irreducible k-points) on 4 vCPUs (AMD EPYC), summing to 13 s.", "Together these used 18 vCPU-minutes."]}}